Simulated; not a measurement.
{"formula": "Ce6Mg23P", "space_group": "Fm-3m", "property": "magnetic moments under pressure", "method": {"name": "r²SCAN, from cells of slightly less and more volume with the shape and atoms relaxed, at 0 K", "program": "dft", "known_error": "In our tests of r²SCAN on three strongly magnetic metals, the net moment's fall with pressure was within 12% of the measured one in two of them, but three times too small in YFe₂, and in 29 crystals whose d ln m/d ln V was 1 or more, another meta-GGA found no magnetic order in half, and typically differed by a factor of two in the rest."}, "notes": ["The remaining notes are on the crystal's structure and ground state.", "r²SCAN leaves the 4f electron of trivalent Ce at the Fermi level, which can make an insulator a metal. A partly filled 4f shell has several states in r²SCAN, and a calculation can end in one that is up to 0.1 eV per atom above the lowest.", "r²SCAN can give a metal moments that are too large, or that the real one lacks, and can choose the wrong order."], "caution": "The crystal's structure or ground state is in some doubt; see the notes after the results.", "values": {"log_moment_slope_with_log_volume": 0.2, "hydrostatic_bulk_modulus_GPa": 39.9}, "structure": {"cell": {"a": 14.541}, "sites": [["Ce", "24e", 0.3, 0, 0], ["Mg", "4a", 0, 0, 0], ["Mg", "24d", 0, 0.25, 0.25], ["Mg", "32f", 0.1216, 0.1216, 0.1216], ["Mg", "32f", 0.328, 0.328, 0.328], ["P", "4b", 0.5, 0.5, 0.5]], "relaxed_in": "r²SCAN", "starting_structure": "a measured one from the Crystallography Open Database"}, "ground_state": {"method": "r²SCAN", "program": "dft", "energy_above_hull_meV_per_atom": 0, "magnetic_order": "ferromagnetic", "kind_of_order_is_decided_in_this_method": false}, "notes_on_the_results": {"notes": ["With 2% less and more volume (steps of 0.02 in ln V), and the shape and atoms relaxed, in the same magnetic order, the pressure changes by +0.83 and −0.77 GPa, which is a bulk modulus of 39.9 GPa.", "The integral of the spin density's size, which is 0.28 μB per atom, changes by −0.40% when squeezed and by +0.41% when stretched, so d ln m/d ln V is 0.20. The net moment changes by −0.030 and +0.029 μB per formula unit.", "The remaining notes are on the crystal's structure and ground state.", "The magnetic order is undecided, since the lowest states are too close to rank with confidence."]}, "run_times": {"this_property": ["r²SCAN relaxation in a fixed cell, 3 runs (30 atoms, 5×5×5 k-mesh, spin-polarised, 3 steps): 2.0 to 3.2 min each on 16 vCPUs (AMD EPYC), summing to 8.0 min."]}}